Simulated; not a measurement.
{"formula": "Sr2ZnAl2", "space_group": "C2/m", "property": "orbital make-up of the electronic states", "method": {"name": "r²SCAN, with Löwdin's projections of the states", "program": "our DFT code", "known_error": "In our tests on 61 crystals, our DFT code and VASP agreed within 0.05 eV on a centre and 1 point on a share nine times in ten, but another choice of orbitals often changes a share by 10 to 60% of itself, and typically moves a centre by 0.1 eV, or by 0.3 for an early metal's d and 0.7 for a metal's p."}, "notes": ["Our DFT code projects the states on free atoms' orbitals, made orthogonal by Löwdin's method, and our own script averages over energy, so counts and shares are approximate.", "A shell's centre is the mean energy of the middle 80% of its filled states, over all its element's atoms, and its marks are the means around their 10% and 90% points. Its count includes its share of the bonds, so a formally empty shell has one too.", "In our tests against measurement (in arXiv:1505.05245 and arXiv:2007.11150), r²SCAN put the d states of Zn and Cd 1.6 to 3.2 eV too high.", "Energies are from the Fermi level, and states are counted down to −17 eV. A shell may have gaps between its marks, so its centre is a mean and needn't be a level. Weight in a distant band can pull a mark far out, and the centre too.", "Densities of states are of both spins, and are converged to about 5%, except beside narrow peaks and in dips. Those at the Fermi level are averaged over about 0.1 eV, so beside a steep edge they take in its tail.", "The rest of the states lies in shells that aren't named, such as most elements' outer s, or in no orbital, as between the atoms. Most metals' empty p shells aren't projected on, so their neighbours' counts and shares take in part of that weight.", "The empty d shell of Sr is projected on for the shares, and not for the counts.", "The d shell of Sr is wide enough to take in part of the neighbours' states, so its weight at the Fermi level can be too high."], "values": {"filled_shells": {"Zn 3d": {"electrons_per_atom": 10.0, "centre_eV": -7.24, "lower_mark_eV": -7.3, "upper_mark_eV": -7.2}, "Al 3p": {"electrons_per_atom": 3.1, "centre_eV": -1.61, "lower_mark_eV": -4.6, "upper_mark_eV": -0.3}}, "states_at_the_fermi_level_per_eV_per_atom": 0.58, "mean_states_per_eV_per_atom_in_ranges_from_the_fermi_level": {"−1.5 to 0 eV": 0.61, "−0.3 to 0 eV": 0.56, "0 to 0.3 eV": 0.68, "0 to 1.5 eV": 0.51}, "shares_at_the_fermi_level_percent": {"Al 3p": 48, "Sr 4d": 39, "the rest": 12}, "states_at_the_fermi_level_per_eV_per_atom_of_its_element": {"Sr 4d": 0.57, "Zn 3d": 0.011, "Al 3p": 0.7}}, "structure": {"cell": {"a": 11.146, "b": 4.85, "c": 11.537, "beta": 117.79}, "sites": [["Sr", "4i", 0.0892, 0, 0.3873], ["Sr", "4i", 0.3167, 0, 0.8338], ["Zn", "4i", 0.3719, 0, 0.1466], ["Al", "4i", 0.0881, 0, 0.9469], ["Al", "4i", 0.3911, 0, 0.3861]], "relaxed_in": "r²SCAN", "starting_structure": "a calculated one from the Alexandria database"}, "ground_state": {"method": "r²SCAN", "program": "our DFT code", "energy_above_hull_meV_per_atom": 51, "magnetic_order": "none"}, "notes_on_the_results": {"notes": ["Within 1.5 eV of the Fermi level the density of states, per eV and atom and averaged over about 0.1 eV, is highest (0.85) at +1.20 eV. Within 1.5 eV of the Fermi level it is lowest (0.19) at +0.75 eV."]}, "run_times": {"this_property": ["Our DFT code, r²SCAN single point with density of states, 2 runs (10 atoms, 8×8×8 k-mesh, 15×15×15 k-mesh for the density of states): 80 s to 1.7 min each on 16 vCPUs (AMD EPYC).", "Of these, the runs added for the analysis of the shells (methods run: r²SCAN) used 28 vCPU-minutes.", "Of these, the runs added for the analysis of the Fermi level (methods run: r²SCAN) used 21 vCPU-minutes.", "A calculation may also rest on runs that weren't added for it."]}}